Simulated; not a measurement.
{"formula": "Ba2HCl2F", "space_group": "P4/nmm", "property": "spin–orbit splittings at the band edges", "method": {"name": "r²SCAN with spin–orbit coupling", "program": "dft", "known_error": "In our tests on 11 semiconductors with no atom heavier than tellurium, r²SCAN's split-off energies were typically 5% under the measured ones (in Carrier and Wei, arXiv:cond-mat/0403409), while its gaps are usually too narrow, and its spin splittings have had only one test against measurement (Sakano et al., arXiv:1205.3005)."}, "notes": ["The bands, and so the gap, were made self-consistent with spin–orbit coupling, with no atom moved.", "The crystal has an inversion, which with time reversal keeps every level twofold, so no band's spins are split.", "Coordinates of k are in the reciprocal axes of the conventional cell.", "The remaining notes are on the crystal's structure and ground state.", "The gap of a halide in r²SCAN is typically 25 to 35% too narrow, by our tests."], "values": {"r²SCAN_gap_without_the_coupling_eV": 4.13, "r²SCAN_gap_with_the_coupling_eV": 4.12, "valence_top_at": "near k = (0.33, 0, 0.5)", "conduction_bottom_at": "Z", "valence_spin_splitting_meV": 0, "valence_spin_splitting_coefficient_α_eV_Å": 0, "conduction_spin_splitting_meV": 0, "conduction_spin_splitting_coefficient_α_eV_Å": 0}, "structure": {"origin_choice": 2, "cell": {"a": 4.403, "c": 14.471}, "sites": [["Ba", "2c", 0.25, 0.25, 0.1036], ["Ba", "2c", 0.25, 0.25, 0.6021], ["H", "2a", 0.75, 0.25, 0], ["Cl", "2c", 0.25, 0.25, 0.3254], ["Cl", "2c", 0.25, 0.25, 0.8264], ["F", "2b", 0.75, 0.25, 0.5]], "relaxed_in": "r²SCAN", "starting_structure": "a calculated one, made by putting other elements into a structure from the Materials Project or the Crystallography Open Database and relaxing it with the learned potential PET-OMat"}, "ground_state": {"method": "r²SCAN", "program": "dft", "energy_above_hull_meV_per_atom": 0, "magnetic_order": "none"}, "notes_on_the_results": {"notes": ["Without the coupling, neither edge is a threefold level that lies clear of the other bands, so no split-off energy is given."]}, "run_times": {"this_property": ["r²SCAN+SOC single point with band energies (12 atoms, 32 k-points, with a search for the band edges over many further k-points): 6 s on 16 vCPUs (AMD EPYC)."]}}